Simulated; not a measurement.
{"formula": "SrCaCr(PO4)2", "space_group": "P-1", "property": "electronic permittivity and Born charges", "method": {"name": "HSE06 perturbation theory, with the ions held, on the structure from r²SCAN+U (U = 1 eV on Cr), in its magnetic order", "program": "dft", "known_error": "In our tests of HSE06 on 15 magnetic insulators, beside four in which it gave no value or didn't finish, the electronic permittivity was typically 6% from the measured one, and no crystal's mean error was much over 10%, except in two compounds of Eu, whose values were 20 and 51% too high."}, "notes": ["The indices and the reflectance, at normal incidence, hold well below the gap and above the vibrations, and the polarisability is by Clausius and Mossotti's relation. A single permittivity is a mean over directions, and the single index and the reflectance follow from the mean electronic permittivity. The principal indices are listed lowest first, and the birefringence is their spread.", "Tensors have x along a and y in the plane of a and b, and a Born tensor is that of the atom at its site's listed position, with a row for each direction of the field. An element's sites are numbered in the structure's order.", "The structure's stability wasn't tested in HSE06.", "The remaining notes are on the crystal's structure and ground state.", "In our tests on oxides, the gap in r²SCAN with a U missed measured ones by 0.5 eV on average, and was about as often too wide as too narrow.", "r²SCAN+U can choose the wrong magnetic order, or give one to a crystal that really has none."], "structure": {"cell": {"a": 5.87, "b": 6.677, "c": 9.322, "alpha": 107.83, "beta": 105.42, "gamma": 95.33}, "sites": [["Sr", "2i", 0.1939, 0.1989, 0.4257], ["Ca", "2i", 0.4665, 0.5813, 0.8282], ["Cr", "2i", 0.1373, 0.8469, 0.037], ["P", "2i", 0.131, 0.5914, 0.2738], ["P", "2i", 0.3622, 0.0273, 0.7886], ["O", "2i", 0.1086, 0.4063, 0.117], ["O", "2i", 0.0704, 0.4552, 0.658], ["O", "2i", 0.1859, 0.9081, 0.8465], ["O", "2i", 0.1184, 0.8, 0.2374], ["O", "2i", 0.2413, 1.0032, 0.6181], ["O", "2i", 0.381, 0.5931, 0.3827], ["O", "2i", 0.4152, 0.0883, 0.1961], ["O", "2i", 0.4594, 0.2632, 0.8994]], "relaxed_in": "r²SCAN+U (U = 1 eV on Cr)", "starting_structure": "a calculated one from the Materials Project"}, "values": {"electronic_permittivity": 2.89, "refractive_index": 1.7, "principal_refractive_indices": [1.678, 1.698, 1.724], "birefringence": 0.046, "reflectance_below_the_gap": 0.067, "electronic_polarisability_Å3_per_formula_unit": 15.2, "electronic_permittivity_tensor": [[2.94, -0.03, 0.04], [-0.03, 2.89, -0.03], [0.04, -0.03, 2.84]], "born_charges_e": [{"site": "Sr", "mean": 2.64, "tensor": [[2.48, 0.05, 0], [0.06, 2.49, 0.06], [0.09, -0.01, 2.93]]}, {"site": "Ca", "mean": 2.42, "tensor": [[2.6, -0.11, -0.03], [-0.07, 2.58, 0.2], [-0.06, 0.11, 2.07]]}, {"site": "Cr", "mean": 2.14, "tensor": [[2.05, 0.45, 0.15], [0.47, 1.97, -0.32], [0.16, -0.07, 2.4]]}, {"site": "P1", "mean": 3.5, "tensor": [[3.45, 0.02, -0.02], [-0.22, 3.82, 0.16], [-0.13, -0.27, 3.24]]}, {"site": "P2", "mean": 3.48, "tensor": [[3.86, 0.32, 0.35], [0.14, 3.21, -0.13], [0.17, -0.21, 3.39]]}, {"site": "O1", "mean": -1.76, "tensor": [[-1.45, -0.07, -0.07], [-0.05, -1.77, -0.9], [-0.02, -0.65, -2.07]]}, {"site": "O2", "mean": -1.76, "tensor": [[-2.32, -0.25, 0.3], [-0.22, -1.43, -0.01], [0.37, 0.09, -1.54]]}, {"site": "O3", "mean": -1.8, "tensor": [[-2.1, -0.66, 0.49], [-0.49, -1.69, 0.45], [0.37, 0.51, -1.6]]}, {"site": "O4", "mean": -1.79, "tensor": [[-1.16, 0.03, 0.12], [0.01, -2.64, 0.54], [0.15, 0.47, -1.56]]}, {"site": "O5", "mean": -1.7, "tensor": [[-1.4, -0.09, -0.29], [-0.05, -1.36, 0.42], [-0.27, 0.42, -2.34]]}, {"site": "O6", "mean": -1.77, "tensor": [[-2.11, 0.11, -0.48], [0.12, -1.39, -0.01], [-0.51, 0.11, -1.81]]}, {"site": "O7", "mean": -1.78, "tensor": [[-2.32, 0.22, -0.3], [0.21, -1.69, -0.06], [-0.2, -0.1, -1.35]]}, {"site": "O8", "mean": -1.82, "tensor": [[-1.59, -0.04, -0.22], [0.1, -2.12, -0.41], [-0.12, -0.41, -1.75]]}]}, "ground_state": {"method": "r²SCAN+U", "program": "dft", "energy_above_hull_meV_per_atom": 34, "magnetic_order": "antiferromagnetic"}, "run_times": {"this_property": ["HSE06 single point (26 atoms, 12 k-points, spin-polarised): 3.5 min on 16 vCPUs (Intel Xeon).", "HSE06 DFPT permittivity and Born charges with their ground state (26 atoms, 12 k-points, further k-points of its own for the field's response, spin-polarised): 4.6 min on 32 vCPUs (AMD EPYC).", "Together these used 3.4 vCPU-hours."]}}